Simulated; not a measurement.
{"formula": "Sc8CSe3S4", "space_group": "R-3m", "property": "Bader charges", "method": {"name": "r²SCAN, with Bader's analysis of the density", "program": "our DFT code", "known_error": "In our tests on over 100 crystals, our DFT code's and VASP's mean charges of an element differed by 0.01 e in the median, and by about 0.3 e at most, in perchlorates, where our DFT code's match a calculation with all the electrons."}, "notes": ["Sites are numbered by element in the order of the structure's list, and are given only where an element's atoms differ by 0.05 e or more.", "A Bader charge is not an oxidation state: in a salt it's usually smaller, and in an alloy it also counts how the atoms share the space.", "Our own script averages the atoms' charges, and gives any maximum of the density on a bond between two like atoms of a non-metal or metalloid to those atoms.", "Electrons between the atoms, as in an electride, count as an atom's unless the density has a maximum there."], "values": {"mean_charges_e": {"Sc": 1.64, "C": -2.38, "Se": -1.45, "S": -1.6}, "charges_of_unlike_sites_e": {"S1": -1.43, "S2": -1.65}, "mean_basin_volumes_Å3": {"Sc": 10.8, "C": 19.9, "Se": 27.5, "S": 25.4}}, "structure": {"cell": {"a": 7.469, "c": 18.037}, "sites": [["Sc", "6c", 0, 0, 0.2416], ["Sc", "18h", 0.1461, 0.8539, 0.0786], ["C", "3a", 0, 0, 0], ["Se", "9e", 0.5, 0, 0], ["S", "3b", 0, 0, 0.5], ["S", "9d", 0.5, 0, 0.5]], "relaxed_in": "r²SCAN", "starting_structure": "a calculated one from the Alexandria database"}, "ground_state": {"method": "r²SCAN", "program": "our DFT code", "energy_above_hull_meV_per_atom": 48, "magnetic_order": "none"}, "run_times": {"this_property": ["Our DFT code, r²SCAN single point with Bader charges (16 atoms, 9×9×9 k-mesh): 21 s on 16 vCPUs (AMD EPYC)."]}}